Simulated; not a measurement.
{"formula": "BaSrAuSi3", "space_group": "Fmmm", "property": "relaxed structure and formation energy", "method": {"name": "r²SCAN", "program": "our DFT code", "known_error": "On alloys and other crystals with few anions or none in our tests, it missed measured formation enthalpies by 0.05 eV per atom and volumes by 1.5% on average. Its competing phases and elements may have used one too. Put on one zero, their energies agreed within 0.13 meV per atom in nine of ten, but about one magnetic run in fifty ended in another state."}, "notes": ["A learned potential took the relaxation's first steps, and DFT finished it. No distortion of lower symmetry was looked for, except any that an order of spins or orbitals brings, so the crystal may be unstable against one.", "The values with spin–orbit coupling rest on a further run, with no atom moved. All the others leave it out. In our tests on six compounds, our DFT code and VASP differed by 0.01 eV per atom on average in the coupling's effect on the formation energy.", "The hull is built from a list of measured and predicted phases of these elements, in the same method. Most of those were relaxed by a learned potential and then loosely by DFT, which in a few left the potential's cell as it was.", "In our tests the cohesive energies of 22 transition metals missed by 0.4 eV per atom on average, and a compound carries its elements' errors in proportion.", "The states at the Fermi level are averaged over about 0.1 eV.", "A label such as Si1 counts that element's sites, in the structure's order.", "The formation energy is relative to bcc Ba, fcc Sr (ferromagnetic in r²SCAN, unlike the real metal; the moments lower that metal by about 8 meV per Sr atom), fcc Au and diamond Si.", "Our list of phases has no other structure of this formula, so none was compared."], "values": {"formation_energy_eV_per_atom": -0.67, "energy_above_hull_meV_per_atom": 6, "cohesive_energy_eV_per_atom": 4.21, "band_gap_eV": 0.0, "states_at_fermi_level_per_eV_per_atom": 0.13, "unenhanced_sommerfeld_coefficient_mJ_per_K2_per_mol_of_atoms": 0.32, "density_g_per_cm3": 5.61, "volume_Å3_per_atom": 24.99, "magnetic_order": "none", "formation_energy_with_spin_orbit_eV_per_atom": -0.681, "band_gap_with_spin_orbit_eV": 0.0, "states_at_fermi_level_with_spin_orbit_per_eV_per_atom": 0.14, "dimensions_of_bonding": 3, "is_polar": false, "nearest_neighbours_Å": {"Si–Si": 2.39, "Au–Si": 2.44, "Ba–Si": 3.39, "Sr–Au": 3.44}, "neighbours": {"Ba": "10 Si (2 at 3.39, 4 at 3.41 and 4 at 3.48 Å), 2 Au at 3.47 Å, 4 Sr at 4.21 Å and 2 Ba at 4.23 Å", "Sr": "4 Au at 3.44 Å, 8 Si (4 at 3.45 and 4 at 3.46 Å), 4 Ba at 4.21 Å and 2 Sr at 4.22 Å", "Au": "3 Si (1 at 2.44 and 2 at 2.49 Å), 4 Sr at 3.44 Å and 2 Ba at 3.47 Å", "Si1": "2 Si at 2.39 Å, 1 Au at 2.44 Å, 2 Ba at 3.39 Å and 4 Sr at 3.46 Å", "Si2": "2 Si at 2.39 and 2.41 Å, 1 Au at 2.49 Å, 4 Ba (2 at 3.41 and 2 at 3.48 Å) and 2 Sr at 3.45 Å"}, "lowest_mixture_of_other_formulas": [{"formula": "Ba2AuSi3", "space_group": "Fddd", "share_of_atoms": 0.5, "formation_energy_eV_per_atom": -0.658, "structure_is_by_analogy": true}, {"formula": "Sr2AuSi3", "space_group": "Fmmm", "share_of_atoms": 0.5, "formation_energy_eV_per_atom": -0.692, "structure_is_from": "OQMD"}], "energy_above_that_mixture_meV_per_atom": 6}, "structure": {"cell": {"a": 8.45, "b": 9.748, "c": 14.563}, "sites": [["Ba", "8h", 0, 0.2478, 0], ["Sr", "8f", 0.25, 0.25, 0.25], ["Au", "8i", 0, 0, 0.3314], ["Si", "8i", 0, 0, 0.1636], ["Si", "16n", 0.2457, 0, 0.0827]], "relaxed_in": "r²SCAN", "before_relaxation": {"source": "a calculated one from the Open Quantum Materials Database", "space_group": "Fmmm", "cell": {"a": 8.5, "b": 9.754, "c": 14.664}, "sites": [["Ba", "8h", 0, 0.2469, 0], ["Sr", "8f", 0.25, 0.25, 0.25], ["Au", "8i", 0, 0, 0.3318], ["Si", "8i", 0, 0, 0.1635], ["Si", "16n", 0.245, 0, 0.0825]]}}, "notes_on_the_results": {"notes": ["The relaxed crystal is itself among the listed phases, one from OQMD.", "No moments survive from a start with parallel spins.", "Its electrons could fill whole bands, but these overlap the next by at least 0.74 eV."]}, "run_times": {"relaxation_and_ground_state": ["The learned potential PET-MAD, first guess at the structure, which DFT may not use (12 atoms): 14 s on 4 vCPUs (Intel Xeon).", "Our DFT code, r²SCAN single point, 3 runs (12 atoms): from 14 s (128 k-points, light settings) to 25 s (128 k-points, spin-polarised, light settings) on 4 vCPUs (AMD EPYC), summing to 55 s.", "Our DFT code, r²SCAN single point (12 atoms, 288 k-points): 10 s on 16 vCPUs (AMD EPYC).", "Our DFT code, r²SCAN relaxation (12 atoms, 147 k-points, 5 steps): 20 s on 16 vCPUs (AMD EPYC).", "Our DFT code, r²SCAN single point with band energies (12 atoms, 144 k-points, bands at 137 k-points): 17 s on 16 vCPUs (AMD EPYC).", "Our DFT code, r²SCAN single point with density of states (12 atoms, 75 k-points, 600-point k-mesh for the density of states): 14 s on 16 vCPUs (AMD EPYC).", "Our DFT code, r²SCAN+SOC single point with density of states (12 atoms, 75 k-points, 600-point k-mesh for the density of states): 33 s on 16 vCPUs (AMD EPYC).", "Together these used 30 vCPU-minutes."]}}